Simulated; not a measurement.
{"formula": "C20H14F2N2", "space_group": "P2_1/c", "property": "band gap", "method": {"name": "HSE06, without phonons or spin–orbit coupling, but for the values that name the coupling", "program": "dft", "known_error": ""}, "notes": ["Coordinates of k are in the reciprocal axes of the conventional cell."], "values": {"band_gap_eV": 2.46, "gap_type": "indirect", "valence_top_at": "Γ", "conduction_bottom_at": "zone-boundary point k = (0.5, 0, 0)", "least_direct_gap_eV": 2.5, "least_direct_gap_at": "Γ", "band_gap_with_spin_orbit_eV": 2.46}, "structure": {"cell": {"a": 6.77, "b": 11.193, "c": 10.049, "beta": 104.78}, "sites": [["C", "4e", 0.0545, 0.1065, 0.4496], ["C", "4e", 0.0672, 0.5252, 0.142], ["C", "4e", 0.1221, 0.0821, 0.5885], ["C", "4e", 0.1949, 0.0189, 0.874], ["C", "4e", 0.23, 0.6291, 0.5654], ["C", "4e", 0.257, 0.5138, 0.5184], ["C", "4e", 0.2823, 0.6558, 0.7047], ["C", "4e", 0.3412, 0.0715, 0.1181], ["C", "4e", 0.3643, 0.5672, 0.8006], ["C", "4e", 0.3951, 0.0476, 0.2575], ["H", "4e", 0.0982, 0.1887, 0.4077], ["H", "4e", 0.2082, 0.1136, 0.851], ["H", "4e", 0.22, 0.1462, 0.6547], ["H", "4e", 0.1635, 0.6962, 0.4893], ["H", "4e", 0.2562, 0.7447, 0.7397], ["H", "4e", 0.4035, 0.5876, 0.9096], ["H", "4e", 0.4601, 0.1182, 0.3291], ["N", "4e", 0.1247, 0.5588, 0.2801], ["F", "4e", 0.3739, 0.1829, 0.0764]], "relaxed_in": "r²SCAN+rVV10", "starting_structure": "a measured one from the Crystallography Open Database"}, "ground_state": {"method": "r²SCAN+rVV10", "program": "dft", "energy_above_hull_meV_per_atom": 282, "band_gap_eV": 1.87, "magnetic_order": "none"}, "notes_on_the_results": {"notes": ["Spin–orbit coupling doesn't change the gap in r²SCAN on this structure, and so is taken not to change HSE06's.", "The remaining notes are on the crystal's structure and ground state.", "Its volume ends 6% smaller than in the measured structure from which it began. The calculation leaves out thermal and zero-point expansion."]}, "run_times": {"this_property": ["HSE06 single point with band energies (76 atoms, 12 k-points, bands at 6 k-points): 43 s on 32 vCPUs (Intel Xeon).", "r²SCAN single point, 2 runs (76 atoms): 10 s (12 k-points) and 31 s (60 k-points) on 16 vCPUs (Intel Xeon).", "r²SCAN single point with band energies, 2 runs (76 atoms, 12 k-points): 23 s (bands at 20 k-points) and 34 s (bands at 51 k-points) on 16 vCPUs (Intel Xeon).", "r²SCAN+SOC single point with band energies (76 atoms, 12 k-points, with a search for the band edges over many further k-points): 23 s on 16 vCPUs (AMD EPYC).", "Together these used 55 vCPU-minutes.", "Of these, the runs added for a study of the band edges with spin–orbit coupling (methods run: r²SCAN, r²SCAN+SOC) used 32 vCPU-minutes.", "A calculation may also rest on runs that weren't added for it."]}}